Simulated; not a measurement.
{"material": "amorphous SiO₂/largely crystalline HfO₂ with an oxide layer of 50% Lu and 50% Pa", "family": "dipole layers between amorphous silica and largely crystalline hafnia", "design": {"dopant": "Lu", "codopant": "Pa", "share": 50}, "added_cations_1e14_per_cm2": {"Lu": 3.63, "Pa": 3.63}, "method": "Learned potentials made this structure. NEP89 quenched the two films, and PET-MAD relaxed them, and then, with every mass set to 25 u, melted the middle of the stack at 5000 K, held it at 3200 K for 4.5 ps, cooled it to 1400 K in 9 ps and then to 100 K, and relaxed it. r²SCAN at 500 eV (PAW, Γ point, dipole correction) then relaxed it for up to 12 steps, towards 0.12 eV/Å. Atoms tagged 0 stayed where the potentials put them, and those tagged 2 moved as one body. The undoped stacks' and crystalline oxides' values were calculated beforehand in the DFT code, with the same PAW files. A threshold shift is the vacuum step of a blank, which is the same stack with a layer of HfO₂, less this stack's.", "check_against_measurements": "This method missed its check: for six elements, differences between mean shifts were 0.32 V off, where 0.25 was allowed and predicting no change gives 0.44. That supports a large change's direction, and not its size. The other quantities are unchecked. No measured shift was compared for Lu. No measured shift was compared for Pa.", "limits": "There is no silicon channel, gate metal or fixed charge, and the layer was put at the interface by hand. The potentials have no explicit long-range electrostatics. PET-MAD's energies favour large dipoles more than r²SCAN's do, so it probably exaggerates differences between layers. The slab's free faces can set its gap. The melt's height is fixed by an assumed volume for each oxide, which the added thickness mostly repeats.", "note": "This is one small glass. Its step scatters from glass to glass by 0.6 to 1.2 V, depending on the layer, so only the mean of many is a prediction. A state's shares are as the DFT code divides it among the atoms, and another division would give other shares.", "zero_of_the_shifts": "The blank only adds HfO₂ to HfO₂, which should shift nothing, yet its vacuum step lies 0.26 ± 0.05 V from that of the stack with no layer, for an unknown cause. So the zero of these shifts is unsure by about that much, and those from the blank were mostly more negative than the measured ones.", "threshold_shift_of_all_cells_V": {"mean": 0.011, "standard_error": 0.061, "cells": 128, "mean_from_the_stack_with_no_layer": 0.276}, "r2SCAN": {"vacuum_step_hafnia_less_silica_eV": -1.695, "slab_gap_eV": 2.878, "highest_filled_state_shares": {"O": 0.92, "Si": 0.01, "Hf": 0.02, "Lu": 0.01, "Pa": 0.04}, "lowest_empty_state_shares": {"O": 0.13, "Si": 0.0, "Hf": 0.02, "Lu": 0.0, "Pa": 0.85}, "threshold_shift_V": -0.007, "largest_force_left_eV_per_angstrom": 0.09, "dopants": {"Lu": {"effective_coordination_number": 5.1, "oxygen_bond_angstrom": 2.19, "share_of_its_oxygens_on_Si": 0.29, "share_of_its_oxygens_on_Hf": 0.62}, "Pa": {"effective_coordination_number": 5.58, "oxygen_bond_angstrom": 2.184, "share_of_its_oxygens_on_Si": 0.2, "share_of_its_oxygens_on_Hf": 0.6}}, "Si_O_Si_bridges": 42, "oxygens_on_one_Si": 12, "O_O_bonds": 0}, "structure_from_the_learned_potentials": {"cell_angstrom": [10.5, 10.5, 29.0], "elements": "O O O O O Si Si Si Si O Si Si O O O O O O O O Si Si O O Si Si O O O O Si O O Si Si O O Si O O Si Si Si Si O Si O O O O O O Si Si O O O Si O O O O O Si O O O O O Si O O Hf O Hf Hf Hf Hf O O O O O O O O O O O Hf O O O O O O O O O O O O O O Hf Hf Hf O O O O O Hf Hf Hf O O O O O Hf Hf Hf Hf Hf Hf O Hf O Hf Hf O O O O O Hf Hf O O Hf O O O Lu Pa O O O O O Pa O O Lu O O O Pa O O O Pa Lu O Lu O O", "tags": "011010011110010011100101011000111100001111111011100001110000000000111001221111211121211221222121121212211212212121211212122122221122111121222112111111111111111111111111", "positions_angstrom": [[1.5, 6.109, 8.426], [9.432, 1.239, 17.932], [9.741, 9.963, 11.699], [9.453, 1.032, 5.099], [0.098, 6.296, 14.16], [4.208, 8.184, 6.104], [9.647, 2.476, 5.894], [9.569, 6.101, 12.927], [10.488, 8.582, 11.295], [3.721, 9.831, 10.788], [7.118, 4.148, 9.36], [3.072, 6.487, 8.292], [7.533, 4.379, 7.795], [10.132, 4.921, 11.96], [8.498, 3.562, 5.48], [2.8, 2.696, 7.418], [2.111, 1.524, 9.647], [0.661, 3.784, 9.813], [1.908, 0.574, 12.685], [9.347, 2.106, 7.457], [7.524, 4.675, 6.209], [9.896, 4.601, 10.398], [7.769, 8.031, 7.538], [2.564, 3.25, 11.571], [6.704, 9.218, 7.567], [0.145, 6.946, 8.767], [5.807, 7.665, 11.189], [3.265, 4.152, 5.334], [8.193, 6.123, 5.824], [9.105, 8.671, 5.298], [1.419, 2.611, 10.66], [5.593, 2.411, 12.401], [9.155, 0.657, 9.575], [6.517, 1.887, 11.206], [9.963, 10.041, 5.61], [0.976, 9.902, 5.091], [5.645, 8.907, 6.382], [2.952, 1.328, 8.282], [5.983, 0.361, 10.806], [2.9, 4.994, 14.051], [5.176, 6.286, 10.714], [2.617, 9.768, 12.108], [9.395, 0.935, 11.141], [8.63, 1.21, 16.459], [9.674, 5.935, 9.525], [2.338, 2.895, 5.861], [8.022, 1.547, 11.744], [3.797, 6.512, 9.792], [6.218, 5.403, 9.798], [3.351, 7.867, 7.457], [0.69, 3.065, 5.729], [9.98, 10.101, 7.232], [4.397, 5.188, 5.972], [4.917, 10.242, 9.719], [5.769, 9.135, 8.914], [4.998, 5.432, 12.144], [5.934, 4.643, 5.769], [2.359, 10.478, 5.706], [3.961, 5.355, 7.54], [3.424, 9.337, 5.284], [2.252, 0.192, 7.338], [2.692, 1.472, 5.111], [4.458, 0.77, 8.546], [8.807, 7.499, 6.431], [10.143, 7.243, 7.294], [4.354, 6.725, 5.357], [0.162, 8.281, 9.689], [8.472, 3.883, 10.21], [6.357, 2.758, 9.823], [9.003, 0.622, 8.014], [7.481, 0.161, 7.584], [1.525, 8.631, 11.787], [4.081, 5.018, 23.48], [5.231, 3.267, 23.905], [8.412, 8.465, 19.826], [6.247, 5.841, 14.126], [0.741, 6.944, 18.479], [0.413, 10.262, 18.55], [10.48, 3.277, 23.909], [7.664, 5.24, 18.122], [2.19, 5.532, 18.026], [1.58, 10.121, 20.216], [2.788, 3.275, 23.856], [0.026, 6.114, 16.792], [5.551, 5.019, 22.091], [5.034, 2.057, 17.037], [2.021, 8.583, 18.125], [5.55, 8.52, 22.089], [10.477, 10.276, 23.904], [6.1, 10.232, 18.354], [8.035, 10.274, 23.855], [8.077, 8.524, 21.897], [5.552, 1.522, 22.086], [6.799, 9.904, 20.22], [2.786, 10.272, 23.852], [9.409, 10.293, 20.016], [2.37, 3.152, 16.528], [2.83, 1.527, 21.897], [7.681, 2.497, 16.145], [2.828, 8.526, 21.892], [7.064, 3.448, 20.222], [5.228, 10.271, 23.902], [5.225, 6.769, 23.904], [7.29, 8.431, 18.17], [3.962, 3.729, 12.892], [1.416, 10.277, 22.379], [3.22, 1.913, 17.823], [8.079, 5.023, 21.9], [10.476, 6.773, 23.905], [6.939, 1.502, 18.721], [8.034, 6.777, 23.855], [1.609, 0.819, 17.418], [6.669, 3.271, 22.38], [8.544, 1.722, 19.853], [1.419, 3.277, 22.381], [1.89, 6.859, 20.248], [7.045, 6.751, 20.21], [8.081, 1.526, 21.898], [9.672, 6.737, 19.783], [8.038, 3.274, 23.856], [8.491, 4.998, 19.898], [4.078, 8.52, 23.478], [9.329, 8.524, 23.483], [6.841, 8.825, 15.493], [6.665, 6.771, 22.38], [9.332, 5.023, 23.484], [2.784, 6.776, 23.848], [4.084, 1.52, 23.48], [5.053, 4.936, 18.134], [6.196, 6.682, 18.053], [6.667, 10.272, 22.379], [0.3, 8.526, 22.093], [4.449, 7.27, 19.27], [6.503, 6.566, 16.057], [9.998, 8.599, 17.902], [2.399, 7.107, 15.697], [9.332, 1.526, 23.484], [3.153, 8.849, 19.764], [0.302, 1.53, 22.093], [2.83, 5.021, 21.895], [1.414, 6.775, 22.376], [9.827, 0.928, 15.4], [4.157, 10.435, 18.966], [0.3, 5.025, 22.091], [5.483, 1.826, 14.91], [3.515, 5.224, 19.566], [3.459, 2.229, 14.15], [7.483, 10.49, 16.63], [5.197, 8.816, 16.923], [9.657, 3.369, 19.81], [0.686, 3.223, 14.48], [1.535, 4.953, 15.519], [0.119, 1.939, 11.403], [8.05, 5.771, 13.384], [5.58, 9.218, 12.515], [8.567, 8.376, 14.836], [5.504, 4.057, 14.508], [9.617, 7.458, 12.029], [3.351, 8.878, 15.607], [3.607, 9.203, 13.26], [5.629, 7.794, 14.096], [3.618, 0.349, 15.797], [1.452, 1.349, 14.786], [10.39, 7.979, 15.547], [3.133, 3.176, 19.401], [6.554, 3.367, 17.777], [1.344, 9.553, 15.105], [6.191, 10.344, 14.269]]}, "structure_after_r2SCAN": {"cell_angstrom": [10.5, 10.5, 29.0], "elements": "O O O O O Si Si Si Si O Si Si O O O O O O O O Si Si O O Si Si O O O O Si O O Si Si O O Si O O Si Si Si Si O Si O O O O O O Si Si O O O Si O O O O O Si O O O O O Si O O Hf O Hf Hf Hf Hf O O O O O O O O O O O Hf O O O O O O O O O O O O O O Hf Hf Hf O O O O O Hf Hf Hf O O O O O Hf Hf Hf Hf Hf Hf O Hf O Hf Hf O O O O O Hf Hf O O Hf O O O Lu Pa O O O O O Pa O O Lu O O O Pa O O O Pa Lu O Lu O O", "tags": "011010011110010011100101011000111100001111111011100001110000000000111001221111211121211221222121121212211212212121211212122122221122111121222112111111111111111111111111", "positions_angstrom": [[1.5, 6.109, 8.426], [9.868, 1.051, 17.677], [9.792, 9.877, 11.69], [9.453, 1.032, 5.099], [0.299, 6.102, 14.121], [4.208, 8.184, 6.104], [9.647, 2.476, 5.894], [9.74, 5.969, 12.903], [10.551, 8.503, 11.295], [3.753, 9.734, 10.728], [7.139, 4.069, 9.331], [3.072, 6.487, 8.292], [7.533, 4.379, 7.795], [10.283, 4.828, 11.885], [8.498, 3.562, 5.48], [2.8, 2.696, 7.418], [2.132, 1.467, 9.655], [0.642, 3.673, 9.735], [2.054, 0.474, 12.654], [9.347, 2.106, 7.457], [7.524, 4.675, 6.209], [9.924, 4.544, 10.342], [7.769, 8.031, 7.538], [2.604, 3.244, 11.508], [6.704, 9.218, 7.567], [0.142, 6.924, 8.758], [5.964, 7.549, 11.074], [3.265, 4.152, 5.334], [8.193, 6.123, 5.824], [9.105, 8.671, 5.298], [1.439, 2.57, 10.637], [5.721, 2.409, 12.296], [9.218, 0.62, 9.569], [6.617, 1.806, 11.124], [9.963, 10.041, 5.61], [0.976, 9.902, 5.091], [5.645, 8.907, 6.382], [2.952, 1.328, 8.282], [6.004, 0.305, 10.774], [3.123, 4.937, 13.99], [5.212, 6.215, 10.65], [2.712, 9.652, 12.063], [9.475, 0.858, 11.138], [9.04, 1.065, 16.218], [9.683, 5.882, 9.488], [2.338, 2.895, 5.861], [8.09, 1.46, 11.719], [3.807, 6.501, 9.796], [6.144, 5.252, 9.729], [3.351, 7.867, 7.457], [0.69, 3.065, 5.729], [9.98, 10.101, 7.232], [4.397, 5.188, 5.972], [4.922, 10.218, 9.681], [5.768, 9.107, 8.897], [5.089, 5.383, 12.094], [5.934, 4.643, 5.769], [2.359, 10.478, 5.706], [3.961, 5.355, 7.54], [3.424, 9.337, 5.284], [2.252, 0.192, 7.338], [2.692, 1.472, 5.111], [4.458, 0.77, 8.546], [8.807, 7.499, 6.431], [10.143, 7.243, 7.294], [4.354, 6.725, 5.357], [0.174, 8.246, 9.689], [8.465, 3.877, 10.242], [6.465, 2.618, 9.714], [9.003, 0.622, 8.014], [7.481, 0.161, 7.584], [1.593, 8.533, 11.779], [4.757, 4.937, 23.237], [5.907, 3.186, 23.661], [8.956, 8.39, 19.549], [6.412, 5.722, 14.009], [1.261, 6.874, 18.277], [0.941, 10.158, 18.368], [11.157, 3.196, 23.665], [8.18, 5.123, 17.886], [2.616, 5.39, 17.822], [2.176, 10.04, 19.99], [3.465, 3.194, 23.612], [0.342, 6.003, 16.744], [6.228, 4.938, 21.848], [5.498, 1.909, 16.854], [2.536, 8.546, 17.908], [6.227, 8.439, 21.845], [11.154, 10.195, 23.66], [6.59, 10.185, 18.125], [8.712, 10.194, 23.611], [8.754, 8.443, 21.654], [6.228, 1.441, 21.842], [7.4, 9.834, 19.964], [3.463, 10.191, 23.608], [9.994, 10.214, 19.822], [2.874, 3.06, 16.348], [3.507, 1.446, 21.653], [8.187, 2.405, 15.912], [3.505, 8.445, 21.648], [7.697, 3.355, 20.005], [5.904, 10.19, 23.658], [5.902, 6.688, 23.66], [7.753, 8.343, 17.915], [4.066, 3.671, 12.773], [2.093, 10.196, 22.135], [3.682, 1.822, 17.65], [8.756, 4.942, 21.656], [11.153, 6.692, 23.661], [7.444, 1.446, 18.502], [8.711, 6.696, 23.611], [2.001, 0.836, 17.25], [7.346, 3.19, 22.136], [9.096, 1.639, 19.583], [2.096, 3.196, 22.137], [2.492, 6.779, 20.003], [7.648, 6.674, 19.97], [8.757, 1.445, 21.654], [10.252, 6.645, 19.607], [8.714, 3.193, 23.612], [9.092, 4.888, 19.627], [4.755, 8.439, 23.234], [10.006, 8.443, 23.239], [7.145, 8.733, 15.288], [7.342, 6.69, 22.136], [10.009, 4.942, 23.24], [3.461, 6.695, 23.604], [4.76, 1.44, 23.236], [5.57, 4.796, 18.032], [6.726, 6.567, 17.896], [7.344, 10.191, 22.135], [0.977, 8.445, 21.849], [4.988, 7.151, 19.041], [6.808, 6.453, 15.902], [10.467, 8.504, 17.756], [2.584, 7.003, 15.632], [10.009, 1.445, 23.24], [3.723, 8.766, 19.53], [0.979, 1.448, 21.849], [3.506, 4.94, 21.651], [2.091, 6.694, 22.132], [10.194, 0.685, 15.156], [4.672, 10.383, 18.794], [0.977, 4.944, 21.847], [5.708, 1.694, 14.678], [3.993, 5.131, 19.347], [3.702, 2.106, 13.961], [7.849, 10.404, 16.379], [5.57, 8.808, 16.732], [10.244, 3.266, 19.465], [0.923, 3.1, 14.586], [1.803, 4.822, 15.496], [0.195, 1.858, 11.429], [8.22, 5.609, 13.325], [5.696, 9.091, 12.394], [8.868, 8.221, 14.687], [5.724, 3.949, 14.439], [9.739, 7.352, 12.044], [3.667, 8.728, 15.503], [3.735, 9.071, 13.18], [5.769, 7.698, 14.03], [3.915, 0.25, 15.627], [1.805, 1.237, 14.744], [10.698, 7.863, 15.429], [3.539, 3.102, 19.226], [7.06, 3.26, 17.491], [1.69, 9.428, 15.094], [6.488, 10.231, 14.045]]}, "run_times": ["melt and quench of 2 cells with the learned potential PET-MAD, 64 runs (168 atoms): 2,762 to 5,632 s each on 4 vCPUs (AMD EPYC, Intel Xeon).", "r²SCAN relaxation, 128 runs (168 atoms): 359 to 2,607 s each on 16 vCPUs (AMD EPYC, Intel Xeon).", "HSE06 single point, 4 runs (168 atoms): 468 to 1,078 s each on 16 vCPUs (AMD EPYC, Intel Xeon)."]}